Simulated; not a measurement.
{"formula": "K2CdO2", "space_group": "Pbcn", "property": "point defect", "of": {"defect": "F on O's site"}, "method": {"name": "HSE06 supercell at one k-point, with the atoms held where r²SCAN left them after a search in PBEsol, and corrected for its size", "program": "VASP 6.6.1, with our DFT code for the band gap and the permittivities, and pydefect 0.10.1 for the correction"}, "notes": ["Charges from +1 to −1 were calculated, in a supercell of 80 atoms whose images lie 12.3 Å apart. There, at one mean-value k-point, away from Γ, VASP relaxed eleven defect structures with PBEsol, and then, with r²SCAN, the best at each charge that the defect held. A relaxation stops, often at its first step in the second functional, once it is predicted to gain under 4 meV more in the first or 8 meV in the second, and that gain is counted. One that runs out of steps may have up to 50 meV left. The size correction (after Kumagai and Oba) uses a static permittivity of 8.4 to 11.5 by axis.", "Only the nearest neighbours are listed, so longer bonds may be left out.", "The remaining notes are on the crystal's structure and ground state.", "The gap of an oxide of Zn, Cd, In or tetravalent Sn in r²SCAN is often half the real one."], "caution": "Some of these results are doubtful; see the notes after them.", "values": {"host_band_gap_eV": 2.73, "stable_charges": [1, 0], "further_charges_may_be_stable": true, "transition_levels": [{"charges": "+1/0", "above_valence_band_eV": null, "below_conduction_band_eV": null}]}, "structure": {"cell": {"a": 9.974, "b": 6.173, "c": 6.196}, "sites": [["K", "8d", 0.1554, 0.102, 0.1087], ["Cd", "4c", 0, 0.5388, 0.25], ["O", "8d", 0.0992, 0.3003, 0.4794]], "relaxed_in": "r²SCAN", "starting_structure": "a measured one from the Crystallography Open Database"}, "ground_state": {"method": "r²SCAN", "program": "our DFT code", "energy_above_hull_meV_per_atom": 0, "magnetic_order": "none"}, "notes_on_the_results": {"notes": ["VASP then ran HSE06 on three of the defect's structures and on the perfect cell, with the atoms held. Those are the states that were stable in r²SCAN or might become so, and the hybrid hasn't tested any other charge. The valence-band top is the perfect cell's highest level, moved by r²SCAN's step from its k-point to the true top, and the gap of 2.7 eV is HSE06's by our DFT code.", "As the Fermi level rises through the gap, the defect's charge goes from +1 to 0. (+1/0) isn't settled: at a charge of 0, the study in r²SCAN, with self-interaction taken out, traps its electron, and the hybrid binds it less than that study does, and by under 0.6 eV if at all, on a structure from that study. It isn't known whether the defect can turn negative.", "Counting from the valence-band top, the study from r²SCAN's energies, in the same gap, has (+1/0) at 2.17 eV. That study's energy at a charge of 0 isn't plain r²SCAN's, whose self-interaction tends to spread a carrier. The trapped electron's energy is taken from its orbital, as calculated in the same structure without that carrier. Not all of that study's levels are settled.", "At a charge of +1, it has 2 Cd at 2.39 to 2.56 Å and 4 K at 2.65 to 2.92 Å, where O had 2 Cd at 2.19 to 2.27 Å and 4 K at 2.65 to 2.87 Å.", "With self-interaction taken out, the study in r²SCAN traps an electron 0.56 eV from the conduction-band bottom, at a charge of 0. Methods can differ by half an eV or more on such a carrier, even on one structure.", "At a charge of −1 the extra electrons spread widely from each of the search's usual starting structures that settled in PBEsol, whose conduction band lies too low. So four distorted starting structures were relaxed again at a k-point where that band lies 0.61 eV higher. The lowest structure that kept those electrons localised was relaxed in r²SCAN at the usual k-point, and kept them there too.", "These further numbers aren't settled. A state at a charge of 0 isn't counted, since a carrier is bound less than in r²SCAN with its self-interaction taken out. If it is counted, then by HSE06's own states, at +1, 0 and −1, (+1/0) lies 0.03 eV inside the conduction band.", "No starting structure put a second electron into the first one's distortion, so a state with two may lie lower than any here, which would deepen its level or add one.", "HSE06 often makes so wide a gap too narrow, by a few tenths of an eV or, in the widest, by over 2 eV, so levels may lie further from one edge or both than is given, and one just inside the true gap may be missed.", "The remaining notes are on the crystal's structure and ground state.", "Learned potentials relaxed some other structures of this formula and put them higher, and DFT didn't calculate them, so one may still be lower."], "on_the_method": {"known_error": "Twenty donors' levels were 0.13 eV from measured ones on average, but the eight deeper than 0.1 eV were 0.3 off and the worst 1.2."}}, "run_times": {"this_property": ["Our DFT code, r²SCAN single point (20 atoms, 24 k-points): 21 s on 4 vCPUs (Intel Xeon).", "Our DFT code, HSE06 single point (20 atoms, 24 k-points): 69 s on 16 vCPUs (AMD EPYC).", "Our DFT code, r²SCAN single point with band energies (20 atoms, 75 k-points, bands at 4 k-points): 37 s on 4 vCPUs (Intel Xeon).", "Our DFT code, r²SCAN DFPT Γ-point phonons, permittivity and Born charges with their ground state (20 atoms, 36 k-points, further k-points of its own for the field's response): 97 s on 16 vCPUs (AMD EPYC).", "pydefect, finite-size charge corrections, 19 runs: 2 to 6 s each on 4 vCPUs (AMD EPYC), summing to 51 s.", "Its runs, timed or not, include those on the perfect crystal, and the semilocal search for the defect's structures."]}}